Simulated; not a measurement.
{"formula": "Sc4CoCu2Ga", "space_group": "R-3m", "property": "magnetic ground state among collinear orders", "method": {"name": "r²SCAN", "program": "dft", "known_error": "On metals of V to Ni other than oxides and halides in our tests, it told rightly whether a magnet has a net moment or is an antiferromagnet in 82 of 96, made strong magnets' net moments 14% too large on average, and gave moments to 13 of 22 that have no magnetic order. Its competing phases and elements may have used any of our builds. Put on one zero, their energies agreed within 0.13 meV per atom in nine of ten, but about one magnetic run in fifty ended in another state."}, "notes": ["The moments are spins alone, and a site's is that within a sphere whose radius is about 0.4 of its atom's shortest bond.", "A label such as Sc1 counts that element's sites, in the structure's order.", "Moments that are too large can reverse the polarisation's sign, as they do in iron.", "r²SCAN puts the magnetic metals Cr, Fe and Co too low in energy beside many of their compounds, so one that has been made can seem unstable, most of all where that element is among its competing phases.", "In our tests r²SCAN made most magnetic metals' net moments too large, a few by over half. A weak moment can be several times too large, and even a large one may not be real."], "caution": "Some of these results are doubtful; see the notes after them.", "structure": {"cell": {"a": 4.583, "c": 22.544}, "sites": [["Sc", "6c", 0, 0, 0.1198], ["Sc", "6c", 0, 0, 0.3708], ["Co", "3a", 0, 0, 0], ["Cu", "6c", 0, 0, 0.2493], ["Ga", "3b", 0, 0, 0.5]], "relaxed_in": "r²SCAN", "starting_structure": "a calculated one from the Alexandria database"}, "values": {"magnetic_order": "ferrimagnetic", "kind_of_order_is_decided_in_this_method": true, "net_moment_μB_per_formula_unit": 0.08, "magnetisation_T": 0.006, "site_moments_μB": {"Sc1": -0.1, "Sc2": -0.17, "Co": 1.3, "Cu": -0.03}, "spin_polarisation_at_fermi_level_percent": -16, "list_of_orders": [{"order": "parallel spins on Co", "energy_meV_per_magnetic_atom": 0}, {"order": "spins opposed in none of the Co–Co pairs at 4.58 Å and half at 7.97 Å", "energy_meV_per_magnetic_atom": 4.3}, {"order": "spins opposed in none of the Co–Co pairs at 4.58 Å and all at 7.97 Å", "energy_meV_per_magnetic_atom": 25}, {"order": "spins opposed in 2/3 of the Co–Co pairs at 4.58 Å and 1/3 at 7.97 Å", "energy_meV_per_magnetic_atom": 30}]}, "ground_state": {"method": "r²SCAN", "program": "dft", "energy_above_hull_meV_per_atom": 22}, "notes_on_the_results": {"notes": ["By their coarse meshes of k-points, the list's energies can be several meV off.", "The polarisation is averaged over about 0.1 eV, and is negative since it favours the minority spin.", "The sites' moments are largely cancelled by an opposed spin that is spread over the other atoms and between them.", "This is the lowest state found from six collinear starts. The list's distances and energies, per Co, are from rougher runs with fewer k-points, on the structure relaxed from parallel spins. With the full k-points, and relaxed only where that promised a gain, the best other state of short period whose large spins aren't parallel (spins opposed in none of the pairs at 4.58 Å and all at 7.97 Å) lies 17.2 meV per Co higher. An order that turns over less often, as with two layers up and two down, or unevenly, as with one spin in four, lies closer to parallel spins, at +8.9 meV per Co with the full k-points, but isn't counted as the best other state. The list leaves out further states, from +37 up."]}}